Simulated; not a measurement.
{"material": "amorphous SiO₂/largely crystalline HfO₂ with an oxide layer of 50% Nd and 50% Sc, at 3.6×10¹⁴ cations/cm²", "family": "thinner and thicker dipole layers between amorphous silica and largely crystalline hafnia", "design": {"dopant": "Sc", "codopant": "Nd", "share": 50, "cations": 4}, "added_cations_1e14_per_cm2": {"Nd": 1.81, "Sc": 1.81}, "method": "Learned potentials made this structure. NEP89 quenched the two films, and PET-MAD relaxed them, and then, with every mass set to 25 u, melted the middle of the stack at 5000 K, held it at 3200 K for 4.5 ps, cooled it to 1400 K in 9 ps and then to 100 K, and relaxed it. r²SCAN in our DFT code at 500 eV (PAW, Γ point, dipole correction) then relaxed it for up to 12 steps, towards 0.12 eV/Å. Atoms tagged 0 stayed where the potentials put them, and those tagged 2 moved as one body. The undoped stacks' and crystalline oxides' values were calculated beforehand in our DFT code, with the same PAW files. A threshold shift is the vacuum step of a blank, which is the same stack with a layer of HfO₂, less this stack's. The learned potential is poor for open 4f shells, so it melted La in place of Nd, and only the DFT relaxation tells the two apart. There Nd is trivalent, with its 4f electrons held in the core, so their levels are left out of the gap. The blank's layer has as many cations as this one. What HSE06 adds to the blank is taken from a blank with eight. No cell was tested for whether bonds still join the silica to the hafnia.", "check_against_measurements": "At this dose the method failed its check. With La, Al and Y, mean shifts from the blank were 0.165 V off, where predicting no shift gives 0.166, though the three came out in the measured order. From the stack with no layer, which wasn't the check's zero, they were 0.05 V off. The measured values were interpolated or scaled from other doses, and the other elements and quantities are unchecked at this one. No measured shift was compared for Nd. Measured with Sc alone, in other stacks: −0.05 V for a whole film of its oxide, with fixed charge taken out (Adachi et al., ECS Transactions 11(4), 157, 2007).", "limits": "There is no silicon channel, gate metal or fixed charge, and the layer was put at the interface by hand. The potentials have no explicit long-range electrostatics. PET-MAD's energies favour large dipoles more than r²SCAN's do, so it probably exaggerates differences between layers. The slab's free faces can set its gap. The melt's height is fixed by an assumed volume for each oxide, which the added thickness mostly repeats.", "note": "This is one small glass. Its step scatters from glass to glass by 0.6 to 1.2 V, depending on the layer, so only the mean of many is a prediction. A state's shares are as our DFT code divides it among the atoms, and another division would give other shares.", "caution": "Some of these results are doubtful; see the notes after them.", "zero_of_the_shifts": "The blank only adds HfO₂ to HfO₂, which should shift nothing, yet its vacuum step lies 0.21 ± 0.05 V from that of the stack with no layer, for an unknown cause. So the zero of these shifts is unsure by about that much, and those from the blank were mostly more negative than the measured ones.", "threshold_shift_of_all_cells_V": {"mean": -0.239, "standard_error": 0.07, "cells": 127, "mean_from_the_stack_with_no_layer": -0.028}, "left_out_of_the_mean_because": "the gap was under 0.2 eV", "r2SCAN": {"vacuum_step_hafnia_less_silica_eV": -3.515, "slab_gap_eV": 0.065, "highest_filled_state_shares": {"O": 0.95, "Si": 0.05, "Hf": 0.0, "Nd": 0.0, "Sc": 0.0}, "lowest_empty_state_shares": {"O": 0.4, "Si": 0.0, "Hf": 0.6, "Nd": 0.0, "Sc": 0.0}, "threshold_shift_V": 2.343, "largest_force_left_eV_per_angstrom": 0.072, "dopants": {"Nd": {"effective_coordination_number": 5.49, "oxygen_bond_angstrom": 2.413, "share_of_its_oxygens_on_Si": 0.8, "share_of_its_oxygens_on_Hf": 0.4}, "Sc": {"effective_coordination_number": 5.21, "oxygen_bond_angstrom": 2.077, "share_of_its_oxygens_on_Si": 0.55, "share_of_its_oxygens_on_Hf": 0.73}}, "Si_O_Si_bridges": 38, "oxygens_on_one_Si": 21, "O_O_bonds": 0}, "structure_from_the_learned_potentials": {"cell_angstrom": [10.5, 10.5, 28.0], "elements": "O Si O Si O O O Si O O Si Si O O Si Si O Si O Si O O O O O O Si O O Si Si O Si O O O O O O O O O Si O Si Si Si Si O O O O O O O O Si Si O O O O Si Si O O Si O O O O Si O O Hf O Hf O O O O O O O Hf Hf O Hf O O O O O O O O O O O Hf O Hf O O O Hf Hf O Hf O Hf O O O O Hf O O O O O Hf Hf Hf O Hf O Hf O O O O O Hf Hf O Hf Hf Hf O Hf O Hf O Nd O O Sc Sc O O Nd O O", "tags": "1001101011100111000101100011100111001000000110010111100010001011001111101211211111111112221221112222222121112221222121212221111122212112222111221111111111", "positions_angstrom": [[6.776, 4.9, 16.844], [8.084, 5.656, 6.747], [2.458, 1.23, 7.943], [0.4, 2.446, 13.825], [4.12, 6.498, 10.203], [4.621, 7.228, 5.652], [2.247, 2.843, 10.064], [8.967, 0.831, 7.331], [9.673, 5.155, 16.616], [6.794, 8.878, 11.118], [2.028, 1.69, 11.164], [7.81, 8.662, 6.948], [7.625, 8.585, 8.581], [10.167, 7.817, 17.196], [3.242, 6.975, 11.513], [8.02, 8.495, 10.139], [8.011, 5.58, 8.375], [2.859, 3.557, 5.914], [8.404, 7.239, 6.42], [4.04, 9.131, 13.564], [5.014, 1.647, 7.39], [10.222, 2.657, 17.014], [7.807, 2.744, 12.344], [6.356, 9.006, 6.316], [0.539, 3.223, 8.111], [4.599, 8.04, 8.115], [7.224, 3.424, 10.865], [8.378, 6.962, 10.584], [6.201, 7.177, 13.207], [5.016, 5.669, 6.066], [3.93, 6.607, 8.541], [9.295, 9.427, 10.586], [1.236, 7.371, 9.379], [3.521, 5.994, 12.816], [9.648, 1.973, 6.382], [4.716, 5.544, 7.644], [0.984, 0.556, 10.722], [10.43, 6.488, 9.099], [6.643, 5.344, 5.982], [5.637, 10.237, 8.905], [2.336, 6.854, 8.299], [2.965, 3.714, 7.525], [6.07, 1.26, 8.536], [8.604, 4.327, 10.418], [6.664, 8.635, 12.685], [10.417, 3.417, 6.593], [4.815, 8.59, 6.586], [8.923, 9.061, 17.629], [9.85, 0.458, 8.626], [8.038, 8.855, 13.522], [9.964, 3.751, 13.64], [1.422, 2.391, 12.535], [1.731, 7.066, 10.918], [3.967, 4.629, 5.319], [7.546, 1.38, 7.889], [0.984, 8.976, 9.191], [5.227, 1.364, 15.973], [3.644, 0.997, 6.801], [3.87, 9.921, 6.371], [9.304, 4.615, 6.362], [3.46, 1.338, 11.83], [1.226, 3.705, 5.61], [8.957, 5.77, 9.652], [8.322, 3.598, 13.667], [8.76, 9.914, 6.543], [3.258, 1.998, 5.554], [0.025, 10.118, 9.786], [8.087, 2.857, 15.112], [6.494, 2.366, 9.844], [5.11, 1.932, 14.46], [3.074, 10.347, 14.076], [2.073, 2.758, 8.478], [10.125, 1.087, 14.057], [3.174, 9.075, 20.859], [8.352, 3.645, 17.14], [8.332, 5.172, 18.78], [1.422, 7.961, 21.145], [1.191, 5.159, 18.344], [1.475, 7.615, 19.077], [8.183, 9.051, 16.19], [1.478, 10.41, 19.005], [1.645, 2.712, 14.917], [6.429, 2.13, 16.874], [3.004, 7.408, 16.981], [3.258, 6.174, 15.028], [3.064, 6.126, 18.569], [4.906, 2.351, 19.07], [10.172, 0.048, 22.248], [8.421, 4.145, 22.674], [4.92, 4.145, 22.681], [4.036, 8.098, 14.832], [8.424, 1.339, 22.623], [1.424, 9.399, 22.671], [4.815, 7.665, 18.953], [4.773, 4.882, 14.903], [1.392, 5.614, 15.039], [10.171, 9.075, 20.858], [8.421, 9.397, 22.674], [4.922, 6.588, 22.624], [3.173, 5.295, 22.25], [10.169, 1.298, 20.663], [3.174, 0.044, 22.25], [1.419, 6.589, 22.616], [4.871, 5.13, 18.586], [1.418, 1.341, 22.62], [3.239, 1.08, 18.558], [6.539, 6.286, 18.481], [5.655, 10.322, 16.026], [6.672, 0.046, 22.25], [3.174, 3.825, 20.859], [8.42, 2.71, 21.148], [10.25, 10.188, 17.247], [6.668, 3.826, 20.86], [3.174, 1.298, 20.668], [4.922, 9.396, 22.677], [10.356, 1.303, 18.543], [6.667, 6.549, 20.668], [8.398, 7.841, 18.826], [6.67, 9.077, 20.858], [3.022, 10.032, 17.05], [10.172, 6.547, 20.663], [8.421, 7.961, 21.147], [6.67, 5.294, 22.252], [9.998, 6.265, 18.526], [6.212, 7.422, 16.808], [1.422, 8.986, 17.615], [3.892, 1.989, 16.689], [4.711, 8.779, 17.125], [1.425, 4.147, 22.673], [3.173, 6.548, 20.666], [4.925, 1.339, 22.626], [1.574, 2.386, 18.918], [8.423, 6.586, 22.618], [3.24, 1.718, 13.753], [1.067, 4.236, 16.434], [10.173, 3.823, 20.858], [4.922, 7.958, 21.149], [1.424, 2.709, 21.146], [10.173, 5.295, 22.247], [8.204, 10.336, 18.477], [6.591, 1.036, 18.681], [8.382, 2.416, 18.879], [4.921, 2.708, 21.15], [6.67, 1.3, 20.666], [8.104, 0.342, 14.681], [5.552, 9.702, 13.277], [3.073, 4.807, 16.803], [5.622, 5.305, 12.991], [4.94, 3.99, 16.874], [6.055, 4.406, 11.381], [5.022, 10.294, 18.583], [7.873, 6.941, 15.118], [7.594, 5.026, 13.748], [3.544, 8.452, 12.174]]}, "structure_after_r2SCAN": {"cell_angstrom": [10.5, 10.5, 28.0], "elements": "O Si O Si O O O Si O O Si Si O O Si Si O Si O Si O O O O O O Si O O Si Si O Si O O O O O O O O O Si O Si Si Si Si O O O O O O O O Si Si O O O O Si Si O O Si O O O O Si O O Hf O Hf O O O O O O O Hf Hf O Hf O O O O O O O O O O O Hf O Hf O O O Hf Hf O Hf O Hf O O O O Hf O O O O O Hf Hf Hf O Hf O Hf O O O O O Hf Hf O Hf Hf Hf O Hf O Hf O Nd O O Sc Sc O O Nd O O", "tags": "1001101011100111000101100011100111001000000110010111100010001011001111101211211111111112221221112222222121112221222121212221111122212112222111221111111111", "positions_angstrom": [[6.434, 4.887, 16.644], [8.084, 5.656, 6.747], [2.458, 1.23, 7.943], [0.269, 2.357, 13.728], [4.123, 6.488, 10.191], [4.621, 7.228, 5.652], [2.211, 2.878, 10.065], [8.967, 0.831, 7.331], [9.36, 5.244, 16.286], [6.68, 8.776, 11.01], [1.993, 1.691, 11.118], [7.81, 8.662, 6.948], [7.625, 8.585, 8.581], [9.864, 7.877, 16.746], [3.22, 7.021, 11.433], [7.997, 8.488, 10.114], [8.011, 5.58, 8.375], [2.859, 3.557, 5.914], [8.404, 7.239, 6.42], [4.017, 9.19, 13.439], [5.014, 1.647, 7.39], [9.937, 2.745, 16.759], [7.779, 2.728, 12.259], [6.356, 9.006, 6.316], [0.539, 3.223, 8.111], [4.599, 8.04, 8.115], [7.237, 3.46, 10.776], [8.399, 6.968, 10.59], [6.106, 7.117, 13.189], [5.016, 5.669, 6.066], [3.93, 6.607, 8.541], [9.253, 9.442, 10.589], [1.228, 7.378, 9.351], [3.455, 6.035, 12.73], [9.648, 1.973, 6.382], [4.716, 5.544, 7.644], [0.962, 0.539, 10.721], [10.43, 6.488, 9.099], [6.643, 5.344, 5.982], [5.637, 10.237, 8.905], [2.336, 6.854, 8.299], [2.965, 3.714, 7.525], [6.07, 1.26, 8.536], [8.645, 4.345, 10.416], [6.597, 8.512, 12.559], [10.417, 3.417, 6.593], [4.815, 8.59, 6.586], [8.674, 9.181, 17.255], [9.85, 0.458, 8.626], [8.025, 8.749, 13.293], [9.881, 3.718, 13.656], [1.342, 2.377, 12.488], [1.702, 7.088, 10.898], [3.967, 4.629, 5.319], [7.546, 1.38, 7.889], [0.984, 8.976, 9.191], [5.156, 1.413, 15.675], [3.644, 0.997, 6.801], [3.87, 9.921, 6.371], [9.304, 4.615, 6.362], [3.426, 1.406, 11.81], [1.226, 3.705, 5.61], [8.969, 5.788, 9.638], [8.235, 3.592, 13.577], [8.76, 9.914, 6.543], [3.258, 1.998, 5.554], [0.002, 10.105, 9.777], [7.894, 2.764, 14.942], [6.498, 2.423, 9.8], [5.181, 1.861, 14.137], [3.086, 10.419, 13.965], [2.073, 2.758, 8.478], [9.945, 1.022, 13.876], [2.884, 9.162, 20.498], [8.055, 3.691, 16.865], [8.067, 5.288, 18.493], [1.132, 8.048, 20.783], [0.864, 5.224, 18.043], [1.147, 7.69, 18.711], [7.916, 9.238, 15.844], [1.22, 10.462, 18.637], [1.462, 2.644, 14.864], [6.212, 2.235, 16.657], [2.752, 7.411, 16.676], [3.094, 6.151, 14.81], [2.738, 6.148, 18.25], [4.59, 2.462, 18.67], [9.883, 0.135, 21.886], [8.131, 4.233, 22.312], [4.63, 4.232, 22.32], [3.946, 8.129, 14.687], [8.134, 1.427, 22.261], [1.134, 9.487, 22.31], [4.56, 7.746, 18.62], [4.462, 4.682, 14.719], [1.218, 5.671, 14.77], [9.882, 9.163, 20.497], [8.131, 9.485, 22.312], [4.632, 6.676, 22.263], [2.884, 5.382, 21.888], [9.879, 1.386, 20.302], [2.884, 0.132, 21.889], [1.129, 6.677, 22.255], [4.561, 5.217, 18.371], [1.128, 1.428, 22.259], [2.965, 1.112, 18.19], [6.248, 6.316, 18.161], [5.576, 10.394, 15.926], [6.382, 0.133, 21.888], [2.885, 3.913, 20.497], [8.131, 2.797, 20.786], [10.014, 10.248, 16.913], [6.378, 3.914, 20.499], [2.884, 1.386, 20.306], [4.633, 9.484, 22.316], [10.074, 1.353, 18.202], [6.377, 6.636, 20.306], [8.189, 7.98, 18.478], [6.38, 9.164, 20.496], [2.802, 10.04, 16.739], [9.882, 6.635, 20.302], [8.131, 8.048, 20.786], [6.381, 5.382, 21.89], [9.709, 6.368, 18.158], [6.057, 7.47, 16.512], [1.164, 9.038, 17.234], [3.712, 1.956, 16.23], [4.501, 8.794, 16.816], [1.135, 4.235, 22.312], [2.884, 6.636, 20.305], [4.636, 1.427, 22.265], [1.315, 2.443, 18.569], [8.134, 6.674, 22.256], [3.175, 1.82, 13.71], [0.781, 4.289, 16.131], [9.883, 3.911, 20.497], [4.632, 8.046, 20.787], [1.134, 2.797, 20.785], [9.883, 5.383, 21.885], [8.017, 10.452, 18.176], [6.324, 1.026, 18.339], [8.09, 2.5, 18.595], [4.631, 2.796, 20.789], [6.381, 1.388, 20.305], [7.819, 0.372, 14.178], [5.584, 9.662, 13.21], [2.78, 4.766, 16.609], [5.537, 5.228, 12.935], [4.642, 3.929, 16.783], [6.092, 4.465, 11.317], [4.715, 10.362, 18.355], [7.877, 7.036, 14.92], [7.513, 5.014, 13.719], [3.55, 8.503, 12.059]]}, "notes_on_the_results": {"known_limit": "Where our DFT code holds a lanthanide's 4f shell in the core, it uses pslibrary's PAW files with an added f projector. That projector was set by agreement with VASP, so a repeat in VASP isn't wholly independent. "}, "run_times": ["melt and quench of 2 cells with the learned potential PET-MAD, 64 runs (154 atoms): 2,997 to 4,966 s each on 4 vCPUs (AMD EPYC, Intel Xeon).", "r²SCAN relaxation in our DFT code, 128 runs (154 atoms): 98 to 805 s each on 16 vCPUs (AMD EPYC, Intel Xeon).", "HSE06 single point in our DFT code, 4 runs (154 atoms): 372 to 585 s each on 16 vCPUs (AMD EPYC)."]}